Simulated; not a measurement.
{"formula": "BaSn2S3", "space_group": "C2/c", "property": "band gap", "method": {"name": "HSE06, without phonons or spin–orbit coupling, but for the values that name the coupling", "program": "dft", "known_error": "In our tests on 150 semiconductors to which it gave 1 to 4 eV, HSE06 missed the measured gap by 0.3 eV on average, and was up to about 1 eV too narrow in ionic ones."}, "notes": ["HSE06's band edges were sought on its k-mesh, at points where the ground state's bands lie at or near their edges, and where its own levels pointed to a narrower gap. So a place that symmetry doesn't fix is usually taken from those bands, and is only rough.", "The change that spin–orbit coupling makes to the gap is from HSE06 made self-consistent with it.", "Coordinates of k are in the reciprocal axes of the conventional cell."], "structure": {"cell": {"a": 13.216, "b": 6.278, "c": 8.673, "beta": 108.75}, "sites": [["Ba", "4e", 0, 0.0083, 0.25], ["Sn", "8f", 0.1653, 0.4968, 0.0371], ["S", "4e", 0, 0.5134, 0.25], ["S", "8f", 0.1735, 0.0959, 0.0897]], "relaxed_in": "r²SCAN+rVV10", "starting_structure": "a calculated one from the Alexandria database"}, "values": {"band_gap_eV": 1.48, "gap_type": "indirect", "valence_top_at": "near k = (0, 0.6, 0)", "conduction_bottom_at": "near k = (0, 0.49, 0)", "least_direct_gap_eV": 1.56, "least_direct_gap_at": "near k = (0, 0.52, 0)", "band_gap_with_spin_orbit_eV": 1.46, "least_direct_gap_with_spin_orbit_eV": 1.54}, "ground_state": {"method": "r²SCAN+rVV10", "program": "dft", "energy_above_hull_meV_per_atom": 104, "band_gap_eV": 1.16, "band_gap_with_spin_orbit_eV": 1.14, "magnetic_order": "none"}, "notes_on_the_results": {"notes": ["At their nearest, the two edges' k-points lie 0.11 Å⁻¹ apart.", "The remaining notes are on the crystal's structure and ground state.", "The crystal lies 104 meV per atom above another structure of this formula, a measured one (COD 2106925) in space group P2_1/m."]}, "run_times": {"this_property": ["HSE06 single point with band energies, 2 runs (12 atoms): 9 s (15 k-points, bands at 3 k-points) and 20 s (48 k-points, bands at 4 k-points) on 16 vCPUs (AMD EPYC).", "HSE06+SOC single point with band energies (12 atoms, 15 k-points, bands at 3 k-points): 64 s on 16 vCPUs (AMD EPYC).", "Together these used 25 vCPU-minutes."]}}